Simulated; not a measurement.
{"fragment": "SiH3Cl", "formula": "SiH3Cl", "face": "Co(0001)", "about": "Part of a network of reactions for the thermal atomic layer deposition of Co on itself. The slab was cut from the crystal at rev-vdW-DF2's lattice (a = 2.478, c = 4.003 Å), and is 6.0 Å thick, with its lowest 50% of atoms held. It's a magnet in rev-vdW-DF2, with up to 1.7 μB on an atom, and the learned potentials that proposed its structures take no spin. In rev-vdW-DF2's tests of this slab with Cl, CO and an adatom, a finer k-mesh than the energies' moved an energy of adsorption by up to 0.02 eV (1.2%), a wider cell (where the site was the same) by 0.01 eV (0.7%), and more held layers by 0.02 eV (0.9%), where the percentages are of those energies' mean size. r²SCAN+rVV10 makes the clean slab a stronger magnet than rev-vdW-DF2 does (1.80 μB an atom against 1.67), and can stand apart on it: counted from CH₄ and H₂, it puts a C atom 0.67 eV higher, against at most 0.13 on the pure metals without spin.", "method": "Plane-wave PAW DFT. rev-vdW-DF2 made the structures and vibrations, from starts that learned potentials proposed, and r²SCAN+rVV10, optB88-vdW and RPBE are single points on those structures. optB88-vdW is close kin to rev-vdW-DF2, so their agreement shows little, and RPBE has no dispersion, so it binds large fragments too weakly. A star marks what is adsorbed. Each fragment is alone in its cell on a clean face, where a film that grows is crowded and rough. Energies are electronic, with no zero-point energy unless they say so. The slab is Co64, with its lowest 32 atoms held, in a cell of 0.85 nm² by 22.5 Å, with a dipole correction. Its k-mesh is 2×2 shifted for structures and 3×3 shifted for energies, which are extrapolated from a Gaussian smearing of 0.2 eV. Each energy had a search for lower electronic states. rev-vdW-DF2's also tested for a magnet, and the other methods have spin only where it found one. Free molecules and solids were relaxed in rev-vdW-DF2 too, in cells and meshes of their own, and each method has one cutoff for them and the slab. Atoms count as bonded within 1.22 times the sum of their covalent radii plus 0.1 Å, and hollows of different stacking aren't told apart. Wavenumbers are with the slab held still, so by the reduced mass the stretch of a bond to one of its atoms is too low, by up to about half where that atom is much the lighter.", "search": "The learned potential PET-MAD relaxed 40 starts, which were made by bringing the free molecule down onto the face, so a form that lies behind a barrier isn't among them. Another learned potential relaxed 96 more starts. DFT relaxed 4 of the proposed structures.", "known_errors": ["Against 9 binding energies of H, O and small molecules on Ru, Rh and Ir, derived from measurements, the mean absolute error was 0.33 eV (29% of the mean size) in rev-vdW-DF2, 0.49 (43%) in r²SCAN+rVV10, 0.33 (29%) in optB88-vdW and 0.29 (25%) in RPBE. In rev-vdW-DF2, all of them were too strong. RPBE's error is mostly that of NH₃ and two alkanes, which it binds too weakly or not at all. In rev-vdW-DF2, 7 differences between them of over 0.2 eV (0.61 on average) were 25% off, and 100% had the right sign. So rev-vdW-DF2 missed our pass mark (0.2 eV and 25%, with differences under 50% off and 85% right in sign). Trends between faces are barely tested. No measured case had a halogen, a precursor or a large ligand, or was on Mo or a compound.", "A random 75 early fragments were searched again, about three times as hard and from another seed. In rev-vdW-DF2 that found a state over 0.1 eV lower (3% of a mean formation energy) in 6 of them, by at most 0.8 eV. The larger ones among them had had about 50 to 65 starts on PET-MAD, where later ones have 112."], "first_starts_that_became_something_else_on_PET-MAD": {"SiH* + Cl* + 2 H*": 26, "SiHCl* + 2 H*": 11, "SiCl* + 3 H*": 3}, "outcome": "No minimum was found in which it stays whole. In rev-vdW-DF2 the lowest of its starts relaxed to SiCl* + 3 H*.", "run_times": ["a search for a fragment's poses with the learned potential PET-MAD (69 atoms): 225 s on 16 vCPUs (Intel Xeon).", "relaxations with a learned potential, and not DFT (69 atoms): 14 s on one shared H100.", "rev-vdW-DF2 relaxation of a slab, 5 runs (64 to 69 atoms): 82 to 827 s each on 16 vCPUs (AMD EPYC, Intel Xeon).", "rev-vdW-DF2 single point on a slab, with a search for lower electronic states, 2 runs (64 atoms): 138 to 294 s each on 16 vCPUs (Intel Xeon).", "r²SCAN+rVV10 single point on a slab, with a search for lower electronic states (64 atoms): 241 s on 16 vCPUs (AMD EPYC).", "optB88-vdW single point on a slab, with a search for lower electronic states (64 atoms): 277 s on 16 vCPUs (Intel Xeon).", "RPBE single point on a slab, with a search for lower electronic states (64 atoms): 124 s on 16 vCPUs (AMD EPYC)."]}